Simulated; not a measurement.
{"formula": "Ni5Pt3", "space_group": "Cmmm", "property": "a calculation that gave no result", "of": {"calculation": "the vibrations' shifts with pressure"}, "method": {"name": "the vibrations' shifts with pressure, for the crystal as relaxed in r²SCAN", "program": "dft"}, "notes": ["The remaining notes are on the crystal's structure and ground state.", "r²SCAN can give a metal moments that are too large, or that the real one lacks, and can choose the wrong order."], "structure": {"cell": {"a": 7.197, "b": 7.467, "c": 3.736}, "sites": [["Ni", "2a", 0, 0, 0], ["Ni", "4e", 0.25, 0.25, 0], ["Ni", "4h", 0.2504, 0, 0.5], ["Pt", "2b", 0.5, 0, 0], ["Pt", "4j", 0, 0.2387, 0.5]], "relaxed_in": "r²SCAN", "starting_structure": "a calculated one from the Alexandria database"}, "ground_state": {"method": "r²SCAN", "program": "dft", "energy_above_hull_meV_per_atom": 13, "magnetic_order": "ferromagnetic"}, "notes_on_the_results": {"notes": ["The force constants of the relaxed, squeezed and stretched cells couldn't all be had. The electrons, or their response, did not reach self-consistency."]}, "run_times": {"this_calculation": ["r²SCAN relaxation in a fixed cell, 6 runs (8 atoms, 900 k-points, spin-polarised): from 26 s (2 steps) to 36 s (4 steps) on 16 vCPUs (AMD EPYC), summing to 3.3 min.", "r²SCAN finite-difference Γ-point phonons with their ground state, with its SCF unconverged, 2 runs (8 atoms, 900 k-points, spin-polarised): 34 to 37 min each on 16 vCPUs (Intel Xeon).", "Together these used 20 vCPU-hours."]}}